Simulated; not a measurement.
{"formula": "MoRu2Zn", "space_group": "Fm-3m", "property": "optical response and colour of a metal", "method": {"name": "r²SCAN", "program": "dft", "known_error": "In our tests on 21 metals, its reflectance near 633 nm missed the measured one by 4 percentage points in the median, but by 19 to 28 in copper, TiN and AuAl₂, and in an earlier test by 38 in VN."}, "notes": ["The spectrum is that of independent particles, without local fields or spin–orbit coupling. The free electrons' damping isn't calculated, but taken as 0.1 eV. The transitions between bands are smeared by 0.1 eV, and their lifetimes, which would smooth peaks and dips, are left out.", "A reflectance is a flat surface's at normal incidence, and the colour is that of its mirror reflection in daylight. They and ε are means over polarisations. The film is free-standing and has that mean ε, and the sunlight is AM1.5G. The sphere is far smaller than the wavelength, and a value for a range is a mean over photon energy.", "The lowest plasmon is taken as the first energy at which ε₁ rises through zero with an ε₂ under 2, or under 5 if that zero is sharp. The strongest peak of energy loss can lie far higher. Over 8 eV ε₁ often grazes zero, so the plasmon can be many eV wide, and another zero could have counted. Its energy hasn't been tested against measurement."], "structure": {"cell": {"a": 6.072}, "sites": [["Mo", "4a", 0, 0, 0], ["Ru", "8c", 0.25, 0.25, 0.25], ["Zn", "4b", 0.5, 0.5, 0.5]], "relaxed_in": "r²SCAN", "starting_structure": "a calculated one from the Alexandria database"}, "values": {"unscreened_plasma_energy_of_free_electrons_eV": 3.1, "lowest_plasmon_eV": 11.63, "interband_onset_eV": null, "reflectance_percent": {"450 nm": 69, "550 nm": 66, "633 nm": 63, "650 nm": 63}, "permittivity_at_633_nm": {"ε1": 30, "ε2": 50}, "interband_ε2": {"0.5 eV": 6.1, "0.75 eV": 17, "1 eV": 29, "1.25 eV": 30, "1.5 eV": 42, "2 eV": 51, "3 eV": 44, "5 eV": 11}, "colour_CIELAB": {"L*": 85, "a*": -1, "b*": -2, "C*": 3}, "sunlight_absorbed_by_an_opaque_piece_percent": 37, "daylight_through_a_10_nm_film_percent": 6, "absorption_of_a_small_sphere_in_water_um2_per_um3": {"400 to 700 nm": 4.8, "700 to 1350 nm": 1.7}, "mean_interband_ε2_from_800_to_2500_nm": 26}, "ground_state": {"method": "r²SCAN", "program": "dft", "energy_above_hull_meV_per_atom": 0, "magnetic_order": "none"}, "notes_on_the_results": {"notes": ["The mean ε₁ first rises through zero at 0.44 eV, but with an ε₂ of 17 that is too damped to count as a plasmon. The lowest zero that is sharp, or has little loss, is the plasmon at 11.63 eV.", "Up to 8 eV, the mean ε₂ of the transitions between bands has a local peak of 57 at 2.3 eV. It is already over 1 at 0.3 eV, the lowest energy that is looked at, so no onset is given. A clear window, in which it stays under 1 just above the plasmon, is looked for only where the plasmon lies under 5 eV.", "The absorption of a small sphere of it in water has no strong, clear peak between 0.5 and 5 eV, but rises to 45 μm² per μm³ by 5 eV. The sphere's plasmon needs ε₁ near −3.5 and a small ε₂."]}, "run_times": {"this_property": ["r²SCAN single point with independent-particle optics (4 atoms, 1,024 k-points, 34 empty bands): 92 s on 4 vCPUs (AMD EPYC)."]}}